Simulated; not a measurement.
{"formula": "Zn2FeWO6", "space_group": "P1", "property": "dielectric response", "method": {"name": "r²SCAN+U (U = 2.5 eV on Fe and 3 eV on W) finite displacements for the vibrations and the Born charges, by forces and Berry phases, and HSE06 perturbation theory for the electronic permittivity, at 0 K, in its magnetic order", "program": "dft", "known_error": "In our tests of this method on magnetic insulators in which HSE06 gave a value, most of them with a U, the electronic permittivity was typically 5% from the measured one (12 crystals, whose mean errors reached 10%), and the static one typically 7% (15, many measured at room temperature, whose mean errors reached 21%)."}, "notes": ["Perturbation theory here doesn't take r²SCAN with spin, so the electronic permittivity is HSE06's, on the same structure.", "The indices and the reflectance, at normal incidence, hold well below the gap and above the vibrations, and the polarisability is by Clausius and Mossotti's relation. A single permittivity is a mean over directions, and the single index and the reflectance follow from the mean electronic permittivity. The principal indices are listed lowest first, and the birefringence is their spread.", "Tensors have x along a and y in the plane of a and b, and a Born tensor is that of the atom at its site's listed position, with a row for each direction of the field. An element's sites are numbered in the structure's order.", "The listed frequencies are harmonic, at Γ and transverse, with each degenerate set given once. Stability away from Γ wasn't calculated.", "The static permittivity is for a cell that keeps its shape, so it leaves out any part from a piezoelectric strain.", "The values leave out spin–orbit coupling.", "The remaining notes are on the crystal's structure and ground state.", "In our tests on oxides, the gap in r²SCAN with a U missed measured ones by 0.5 eV on average, and was about as often too wide as too narrow.", "r²SCAN+U can choose the wrong magnetic order, or give one to a crystal that really has none."], "structure": {"cell": {"a": 5.173, "b": 5.198, "c": 5.505, "alpha": 91.32, "beta": 117.14, "gamma": 119.27}, "sites": [["Zn", "1a", 0, 0, 0], ["Zn", "1a", 0.0673, 0.534, 0.6097], ["Fe", "1a", 0.485, 0.2409, 0.736], ["W", "1a", 0.4946, 0.748, 0.2449], ["O", "1a", 0.0117, 0.6405, 0.9567], ["O", "1a", 0.3155, 0.3617, 0.9542], ["O", "1a", 0.3262, 0.4987, 0.4425], ["O", "1a", 0.5921, 0.9462, 0.965], ["O", "1a", 0.6052, 0.113, 0.4529], ["O", "1a", 0.9393, 0.8259, 0.4436]], "relaxed_in": "r²SCAN+U (U = 2.5 eV on Fe and 3 eV on W)", "starting_structure": "a calculated one from the Alexandria database"}, "values": {"static_permittivity": 25.5, "electronic_permittivity": 4.85, "ionic_permittivity": 20.7, "refractive_index": 2.2, "principal_refractive_indices": [2.166, 2.206, 2.232], "birefringence": 0.066, "reflectance_below_the_gap": 0.141, "electronic_polarisability_Å3_per_formula_unit": 14.6, "static_permittivity_tensor": [[18.5, -1.1, 0.3], [-1.1, 18.3, 2.2], [0.3, 2.2, 39.7]], "electronic_permittivity_tensor": [[4.84, 0.05, 0.04], [0.05, 4.88, -0.13], [0.04, -0.13, 4.81]], "born_charges_e": [{"site": "Zn1", "mean": 2.25, "tensor": [[2.51, -0.18, 0], [0.23, 2.53, 0.02], [-0.03, -0.04, 1.72]]}, {"site": "Zn2", "mean": 2.52, "tensor": [[2.37, -0.36, 0.02], [0.35, 2.36, -0.08], [0, 0.01, 2.83]]}, {"site": "Fe", "mean": 2.61, "tensor": [[2.87, 0.27, -0.23], [-0.45, 2.34, 0.14], [-0.32, 0.03, 2.61]]}, {"site": "W", "mean": 7.53, "tensor": [[7.56, 0.19, -0.11], [-0.15, 7.54, -0.15], [0.02, -0.23, 7.49]]}, {"site": "O1", "mean": -2.49, "tensor": [[-3.11, 0.13, -1.12], [0.06, -1.78, -0.21], [-0.84, -0.26, -2.59]]}, {"site": "O2", "mean": -2.51, "tensor": [[-2.15, 0.48, 0.74], [0.55, -2.78, -0.82], [0.77, -0.59, -2.61]]}, {"site": "O3", "mean": -2.48, "tensor": [[-2.1, -0.8, 0.73], [-0.84, -3.11, 1.07], [0.75, 1.24, -2.23]]}, {"site": "O4", "mean": -2.5, "tensor": [[-2.23, -0.62, 0.5], [-0.6, -2.67, 1.11], [0.31, 0.95, -2.6]]}, {"site": "O5", "mean": -2.5, "tensor": [[-2.2, 0.81, 0.74], [0.83, -2.93, -1.13], [0.76, -1.22, -2.36]]}, {"site": "O6", "mean": -2.42, "tensor": [[-3.52, 0.1, -1.28], [0.02, -1.5, 0.04], [-1.43, 0.12, -2.26]]}], "infrared_active_frequencies_cm-1": [62, 133, 140, 158, 168, 172, 193, 209, 213, 228, 246, 265, 268, 274, 363, 370, 382, 409, 469, 475, 493, 571, 582, 615, 645, 655, 814], "permittivity_that_each_adds": [3.56, 1.85, 0.63, 0.98, 0.36, 0.02, 4.33, 1.01, 0.93, 0.17, 0.06, 0.61, 0.72, 0.29, 1.14, 0.4, 1.3, 0.0, 0.42, 0.38, 0.5, 0.07, 0.09, 0.25, 0.29, 0.26, 0.04], "other_optical_frequencies_cm-1": [], "highest_polar_longitudinal_frequency_cm-1": 837}, "ground_state": {"method": "r²SCAN+U", "program": "dft", "energy_above_hull_meV_per_atom": 64, "magnetic_order": "antiferromagnetic"}, "notes_on_the_results": {"notes": ["Of the 20.7 that the ions add to the mean permittivity, 4.33 comes from the vibration at 193 cm⁻¹ (kinetic energy 48% Fe, 40% O and 10% Zn), 3.56 from that at 62 cm⁻¹ (85% Zn) and 1.85 from that at 133 cm⁻¹ (58% Zn and 30% O). The polar vibrations' mean frequency, weighted by what each adds and taken over inverse squares, is 125 cm⁻¹.", "The lowest optical vibration's kinetic energy is 85% Zn, and the highest one's 100% O.", "For comparison, the crystal was relaxed again and calculated wholly in PBEsol, with a U of 3.5 eV on Fe and 6.2 eV on W. Its volume there is 0.5% smaller. Its gap on the k-mesh is then 1.79 eV. That gives a mean electronic permittivity of 5.80 and a static one of 28.0, with the lowest vibration at 61 cm⁻¹. That relaxation, and any run in PBEsol with phonons or Berry phases, count in this record's times, but not in its values."]}, "run_times": {"this_property": ["r²SCAN+U finite-difference Γ-point phonons with their ground state (20 atoms, 90 k-points, spin-polarised): 39 min on 16 vCPUs (Intel Xeon).", "r²SCAN+U single point with Berry-phase polarisation, 61 runs (20 atoms, 108 k-points, spin-polarised): 29 s to 1.9 min each on 16 vCPUs, summing to 69 min.", "HSE06 single point (20 atoms, 24 k-points, spin-polarised): 13 min on 16 vCPUs (Intel Xeon).", "HSE06 DFPT permittivity and Born charges with their ground state (20 atoms, 24 k-points, spin-polarised): 32 min on 32 vCPUs (Intel Xeon).", "PBEsol+U single point, 2 runs (20 atoms, 60 k-points, spin-polarised): 8 to 34 s each on 16 vCPUs.", "PBEsol+U single point, 2 runs (20 atoms, 24 k-points, spin-polarised, light settings): 18 to 24 s each on 4 vCPUs (Intel Xeon).", "PBEsol+U search for the lowest filling of the orbitals, 2 runs (20 atoms, 12 k-points, spin-polarised, light settings): 22 to 78 s each on 4 vCPUs (Intel Xeon).", "PBEsol+U relaxation, 2 runs (20 atoms, spin-polarised): 59 s (196 k-points, 2 steps) and 69 s (60 k-points, 9 steps) on 16 vCPUs (Intel Xeon).", "PBEsol+U single point with band energies, 2 runs (20 atoms, 196 k-points, spin-polarised): 27 s (bands at 14 k-points) and 52 s (bands at 134 k-points) on 16 vCPUs (Intel Xeon).", "PBEsol+U DFPT Γ-point phonons, permittivity and Born charges with their ground state (20 atoms, 90 k-points, 144-point k-mesh for the field's response in a reduced basis, spin-polarised): 2.6 h on 16 vCPUs (Intel Xeon).", "Together these used 92 vCPU-hours."]}}